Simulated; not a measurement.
{"formula": "MgO", "space_group": "Fm-3m", "property": "a dopant's or impurity's charge states, levels and formation energy", "of": {"defect": "N on O's site"}, "series": ["Guests on O's site in MgO (Fm-3m)", "N on O's site in different crystals"], "results": {"r²SCAN": {"method": {"name": "r²SCAN supercell at one k-point, searched from several starting structures in PBEsol, with more supplied afterwards, corrected for its size, and set against HSE06's band edges, with the energies of the states that are stable or nearly so from a larger supercell of 160 atoms", "program": "VASP 6.6.1 for the supercells and the alignment of the band edges, and our DFT code for the host's permittivities, gap in HSE06 and competing phases, with our own scripts for the search, the relaxations and the size correction", "known_error": "As it's run here, 23 levels of single acceptors were 0.20 eV from measured ones on average, or 48% of their mean depth, and mostly too deep. It gave no value for 1 more, which may be the harder ones. The tests of the method as it's run here weren't blind: the calculation, and our rules for which values count, were refined after results on those cases had been seen, though nothing was fitted to them. With earlier builds and no larger supercell, a blind test missed our pass mark on 15 acceptors, whose depths were 0.20 eV from measured ones on average (75% of the mean depth), and mostly too large. Formation energies were checked only for 8 interstitial 3d metals in Si, and were 0.43 eV (16%) from measured ones on average, and mostly too low.", "formation_energies": "They are VASP's, all shifted by under 0.01 eV, which is our DFT code's difference from it on single points at a charge of −1, each with its own elements. That is because VASP's PAW files here are lighter."}, "values": {"host_band_gap_in_HSE06_eV": 6.54, "stable_charges": [2, 1, 0, -1], "transition_levels": [{"charges": "+2/+1", "above_valence_band_eV": 0.37, "below_conduction_band_eV": 6.17}, {"charges": "+1/0", "above_valence_band_eV": 1.25, "below_conduction_band_eV": 5.29}, {"charges": "0/-1", "above_valence_band_eV": 2.62, "below_conduction_band_eV": 3.91}], "formation_energy_with_fermi_level_at_valence_band_top_eV": {"+4": 0.52, "+3": 0.72, "+2": 0.38, "+1": 0.75, "0": 1.99, "-1": 4.62}, "formation_energy_with_fermi_level_in_mid_gap_eV": 1.35, "growth_for_these_energies": {"favours_the_defect": "most", "chemical_potentials_from_elements_at_0_K_eV": {"N": -1.03, "O": -5.1}, "in_equilibrium_with": ["N₂ gas at 1000 K and 1 bar", "solid Mg₃N₂ from the Materials Project"]}, "unpaired_electrons": {"+2": 3, "+1": 2, "0": 1, "-1": 0}, "further_charges_may_be_stable": true}, "bader_charges": {"method": "Bader's partition of r²SCAN's density in our DFT code, on VASP's structures and spins, in units of e. They are usually much smaller than formal charges.", "by_the_cell's_charge": {"+2": {"guest": -1.03, "atom_that_it_replaces": -1.74, "nearest_neighbours": [{"element": "Mg", "count": 6, "mean_charge": 1.74, "in_the_perfect_crystal": 1.74}]}, "+1": {"guest": -1.24, "atom_that_it_replaces": -1.74, "nearest_neighbours": [{"element": "Mg", "count": 6, "mean_charge": 1.74, "in_the_perfect_crystal": 1.74}]}, "0": {"guest": -1.79, "atom_that_it_replaces": -1.74, "nearest_neighbours": [{"element": "Mg", "count": 6, "mean_charge": 1.74, "in_the_perfect_crystal": 1.74}]}, "−1": {"guest": -2.44, "atom_that_it_replaces": -1.74, "nearest_neighbours": [{"element": "Mg", "count": 6, "mean_charge": 1.73, "in_the_perfect_crystal": 1.74}]}}}, "second_code": {"method": "Our DFT code repeated the stable states in r²SCAN as single points on VASP's structures and spins, with its own PAW files and its own energies of the elements. It then searched each for a lower electronic state, with the spin free and the atoms held. The structures, the band edges, any change in a larger supercell and any hydrogen-like estimate are taken from the first calculation, so those aren't checked.", "levels_above_valence_band": {"(+2/+1)": {"VASP_eV": 0.37, "dft_eV": 0.38, "difference_as_percent_of_the_gap": 0.2}, "(+1/0)": {"VASP_eV": 1.25, "dft_eV": 1.26, "difference_as_percent_of_the_gap": 0.2}, "(0/−1)": {"VASP_eV": 2.62, "dft_eV": 2.6, "difference_as_percent_of_the_gap": -0.3}}, "formation_energy_from_the_elements_in_mid_gap": {"VASP_eV": 5.42, "dft_eV": 5.42, "difference_as_percent": 0.0}, "search_by_charge": {"+2": "It found no state more than 0.05 eV lower.", "+1": "It found no state more than 0.05 eV lower.", "0": "It found no state more than 0.05 eV lower.", "−1": "It found no state more than 0.05 eV lower."}}, "g0w0": {"method": "Our DFT code ran G₀W₀ from r²SCAN, without spin–orbit coupling, on the host's own cell, with a k-mesh of 5×5×5, and on the defect's closed shells, with the supercell's 78 sites and one k-point. A closed shell's quasiparticle gives the level with the atoms held, and our own code corrects that for the cell's size, taking its charge as a point. VASP's energy of the relaxation that follows is added where an electron leaves, and subtracted where one arrives. A level that takes several electrons at once is the mean of its steps. These levels weren't converged in the cell's size or checked against measurements, and a d or f level can depend strongly on the functional from which G₀W₀ starts.", "host's_gap_eV": 8.15, "levels": {"(0/−1)": {"r²SCAN's_level_as_percent_of_HSE06's_gap": 40, "G₀W₀'s_level_above_its_valence_band_eV": 3.23, "as_percent_of_its_gap": 40, "steps": [{"from_charge": -1, "to_charge": 0, "G₀W₀'s_level_with_the_atoms_held_eV": 2.07, "r²SCAN's_relaxation_energy_eV": 1.15, "change_in_a_larger_supercell_eV": 0.01}]}}}}, "HSE06": {"method": {"name": "HSE06 supercell at one k-point, with the atoms relaxed from where r²SCAN left them after a search in PBEsol, and from the structures that were supplied afterwards, and corrected for its size, with r²SCAN's changes of energy in a larger supercell of 160 atoms", "program": "Our DFT code, after the semilocal runs in VASP 6.6.1, with our own scripts for the search, the relaxations and the size correction", "known_error": "As it's run here, 22 levels of single acceptors were 0.12 eV from measured ones on average, or 29% of their mean depth. It gave no value for 2 more, which may be the harder ones. The tests of the method as it's run here weren't blind: the calculation, and our rules for which values count, were refined after results on those cases had been seen, though nothing was fitted to them."}, "values": {"host_band_gap_eV": 6.54, "stable_charges": [4, 3, 1, 0, -1], "further_charges_may_be_stable": true, "transition_levels": [{"charges": "+4/+3", "above_valence_band_eV": 0.24, "below_conduction_band_eV": 6.3}, {"charges": "+3/+1", "above_valence_band_eV": 0.31, "below_conduction_band_eV": 6.23}, {"charges": "+1/0", "above_valence_band_eV": 1.06, "below_conduction_band_eV": 5.48}, {"charges": "0/-1", "above_valence_band_eV": 2.44, "below_conduction_band_eV": 4.1}], "capture_of_a_carrier": {"charge_before": 0, "captures": "electron", "zero_phonon_line_eV": 4.1, "relaxation_energy_eV": 1.29, "mean_phonon_energy_meV": 71, "huang_rhys_factor": 18.2, "classical_barrier_to_nonradiative_capture_eV": 1.53, "emission_peak_if_radiative_eV": 2.81, "emission_width_at_300_K_eV": 0.76}}}, "DD-RSH-CAM": {"method": {"name": "DD-RSH-CAM supercell at one k-point, with the atoms relaxed from where r²SCAN left them after a search in PBEsol, and from the structures that were supplied afterwards, and corrected for its size, with r²SCAN's changes of energy in a larger supercell of 160 atoms", "program": "Our DFT code, after the semilocal runs in VASP 6.6.1, with our own scripts for the search, the relaxations and the size correction", "known_error": "As it's run here, 20 levels of single acceptors were 0.53 eV from measured ones on average, or 122% of their mean depth, and mostly too deep. We count that as a miss. It gave no value for 4 more, which may be the harder ones. The tests of the method as it's run here weren't blind: the calculation, and our rules for which values count, were refined after results on those cases had been seen, though nothing was fitted to them."}, "values": {"host_band_gap_eV": 8.53, "stable_charges": [4, 1, 0, -1], "further_charges_may_be_stable": true, "transition_levels": [{"charges": "+4/+1", "above_valence_band_eV": 1.73, "below_conduction_band_eV": 6.8}, {"charges": "+1/0", "above_valence_band_eV": 2.5, "below_conduction_band_eV": 6.03}, {"charges": "0/-1", "above_valence_band_eV": 3.94, "below_conduction_band_eV": 4.59}], "capture_of_a_carrier": {"charge_before": 0, "captures": "electron", "zero_phonon_line_eV": 4.59, "relaxation_energy_eV": 1.4, "mean_phonon_energy_meV": 72, "huang_rhys_factor": 19.5, "classical_barrier_to_nonradiative_capture_eV": 1.82, "emission_peak_if_radiative_eV": 3.19, "emission_width_at_300_K_eV": 0.8}}}}, "formation_energy_from_the_elements_in_mid_gap": {"about": "The guest comes from its element at 0 K, and any atom that it replaces returns to its own, so no compound limits their chemical potentials. The Fermi level is in the middle of HSE06's gap, and each method has its own lowest charge there. The elements have r²SCAN's structures and magnetic orders in each method, but for weak moments and moves worth under 0.05 eV, and any change that r²SCAN found in a larger supercell is added in each, unless the notes on HSE06 say otherwise. Unless it's noted otherwise, the r²SCAN and rev-vdW-DF2 values are VASP's, shifted by our DFT code's difference from it on single points in r²SCAN. The HSE06 value comes from the same code and supercells as its levels, with no dispersion forces. The rev-vdW-DF2 value comes from single points in VASP on r²SCAN's structures and spins, at each charge within 0.5 eV of the lowest in r²SCAN. HSE06's and rev-vdW-DF2's formation energies haven't been checked against measurements.", "r²SCAN": {"program": "VASP, shifted towards our DFT code", "charge": -1, "energy_eV": 5.42}, "HSE06": {"program": "our DFT code", "charge": -1, "energy_eV": 5.3, "by_charge_with_fermi_level_at_valence_band_top_eV": {"+4": 4.22, "+3": 4.46, "+1": 5.07, "0": 6.14, "−1": 8.57}}, "rev-vdW-DF2": {"program": "VASP, shifted towards our DFT code", "charge": -1, "energy_eV": 5.33}, "agreement": {"on_the_sign": "they agree", "spread_eV": 0.12, "spread_as_percent_of_the_mean_size": 2}}, "explaining_quantities": {"about": "These are for the first supercell, and the charges that came out stable, except those whose energy is only an estimate. Each functional relaxes from the last one's structure, and stops once it's predicted to gain under 8 meV more (16 in r²SCAN, after its first step), so distances may be a few hundredths of an Å off its own minimum, or still the last one's. One k-point can split bonds that should be equal, by as much as 6% for a soft centre in a narrow gap, and so a splitting of that size doesn't show a real distortion. A guest's move off its site may be false too. Orbitals are Kohn–Sham ones at the supercell's one k-point, which misses the band edges, and count from that functional's own valence-band top with no correction for the cell's charge, so they aren't transition levels. The nearest atoms needn't all be bonded.", "host_band_edges_on_r²SCAN's_structure_with_the_mean_potentials_aligned": {"r²SCAN": {"valence_band_top_eV": 0.0, "conduction_band_bottom_eV": 5.66}, "HSE06": {"valence_band_top_eV": -0.84, "conduction_band_bottom_eV": 5.7}}, "host_static_permittivity_in_r²SCAN_principal_values": [9.8, 9.8, 9.8], "r²SCAN": {"moments_and_shares": "within VASP's atomic spheres", "nearest_atoms_of_the_replaced_atom_Å": {"Mg": [2.1, 2.1, 2.1, 2.1, 2.1, 2.1]}, "by_charge": {"+2": {"nearest_atoms_Å": {"Mg": [2.23, 2.23, 2.24, 2.24, 2.24, 2.24]}, "guest_off_its_site_Å": 0.0, "largest_move_of_a_host_atom_Å": 0.14, "the_cell's_moment_μB": 3, "moment_on_the_guest_μB": 1.22, "highest_filled_orbital": {"eV": -0.22, "percent_on_the_guest": 0}, "lowest_empty_orbital": {"eV": 0.26, "percent_on_the_guest": 44}}, "+1": {"nearest_atoms_Å": {"Mg": [2.2, 2.2, 2.21, 2.21, 2.23, 2.23]}, "guest_off_its_site_Å": 0.0, "largest_move_of_a_host_atom_Å": 0.13, "the_cell's_moment_μB": 2, "moment_on_the_guest_μB": 0.99, "highest_filled_orbital": {"eV": 0.0, "percent_on_the_guest": 36}, "lowest_empty_orbital": {"eV": 1.02, "percent_on_the_guest": 60}}, "0": {"no_atom_moved_in_this_functional": true, "nearest_atoms_Å": {"Mg": [2.12, 2.12, 2.12, 2.12, 2.13, 2.13]}, "guest_off_its_site_Å": 0.0, "largest_move_of_a_host_atom_Å": 0.05, "the_cell's_moment_μB": 1, "moment_on_the_guest_μB": 0.51, "highest_filled_orbital": {"eV": 0.51, "percent_on_the_guest": 53}, "lowest_empty_orbital": {"eV": 1.81, "percent_on_the_guest": 63}}, "-1": {"no_atom_moved_in_this_functional": true, "nearest_atoms_Å": {"Mg": [2.06, 2.06, 2.05, 2.06, 2.06, 2.06]}, "guest_off_its_site_Å": 0.0, "largest_move_of_a_host_atom_Å": 0.05, "the_cell's_moment_μB": 0, "highest_filled_orbital": {"eV": 1.53, "percent_on_the_guest": 63}, "lowest_empty_orbital": {"eV": 6.47, "percent_on_the_guest": 2}}}}, "HSE06": {"moments_and_shares": "Hirshfeld's and Voronoi's, in our DFT code", "nearest_atoms_of_the_replaced_atom_Å": {"Mg": [2.1, 2.1, 2.1, 2.1, 2.1, 2.1]}, "by_charge": {"+4": {"nearest_atoms_Å": {"O": [1.36, 1.36], "Mg": [1.96, 2.26, 2.27, 2.41]}, "guest_off_its_site_Å": 1.61, "largest_move_of_a_host_atom_Å": 0.68, "the_cell's_moment_μB": 1, "moment_on_the_guest_μB": 0.49, "highest_filled_orbital": {"eV": -0.27, "percent_on_the_guest": 6}, "lowest_empty_orbital": {"eV": 2.68, "percent_on_the_guest": 48}}, "+3": {"nearest_atoms_Å": {"O": [1.49, 1.49], "Mg": [1.88, 2.16, 2.17, 2.47]}, "guest_off_its_site_Å": 1.44, "largest_move_of_a_host_atom_Å": 0.63, "the_cell's_moment_μB": 0, "highest_filled_orbital": {"eV": 0.64, "percent_on_the_guest": 46}, "lowest_empty_orbital": {"eV": 5.56, "percent_on_the_guest": 17}}, "+1": {"nearest_atoms_Å": {"Mg": [2.2, 2.2, 2.21, 2.21, 2.23, 2.23]}, "guest_off_its_site_Å": 0.0, "largest_move_of_a_host_atom_Å": 0.13, "the_cell's_moment_μB": 2, "moment_on_the_guest_μB": 1.36, "highest_filled_orbital": {"eV": -0.11, "percent_on_the_guest": 22}, "lowest_empty_orbital": {"eV": 2.06, "percent_on_the_guest": 65}}, "0": {"nearest_atoms_Å": {"Mg": [2.13, 2.13, 2.14, 2.14, 2.14, 2.14]}, "guest_off_its_site_Å": 0.0, "largest_move_of_a_host_atom_Å": 0.06, "the_cell's_moment_μB": 1, "moment_on_the_guest_μB": 0.69, "highest_filled_orbital": {"eV": 0.62, "percent_on_the_guest": 56}, "lowest_empty_orbital": {"eV": 3.09, "percent_on_the_guest": 65}}, "-1": {"no_atom_moved_in_this_functional": true, "nearest_atoms_Å": {"Mg": [2.06, 2.06, 2.05, 2.06, 2.06, 2.06]}, "guest_off_its_site_Å": 0.0, "largest_move_of_a_host_atom_Å": 0.05, "the_cell's_moment_μB": 0, "highest_filled_orbital": {"eV": 1.54, "percent_on_the_guest": 62}, "lowest_empty_orbital": {"eV": 7.37, "percent_on_the_guest": 1}}}}, "DD-RSH-CAM": {"moments_and_shares": "Hirshfeld's and Voronoi's, in our DFT code", "nearest_atoms_of_the_replaced_atom_Å": {"Mg": [2.1, 2.1, 2.1, 2.1, 2.1, 2.1]}, "by_charge": {"+4": {"nearest_atoms_Å": {"O": [1.33, 1.33], "Mg": [1.96, 2.27, 2.29, 2.41]}, "guest_off_its_site_Å": 1.61, "largest_move_of_a_host_atom_Å": 0.69, "the_cell's_moment_μB": 1, "moment_on_the_guest_μB": 0.54, "highest_filled_orbital": {"eV": -0.28, "percent_on_the_guest": 5}, "lowest_empty_orbital": {"eV": 5.46, "percent_on_the_guest": 49}}, "+1": {"nearest_atoms_Å": {"Mg": [2.22, 2.22, 2.24, 2.24, 2.25, 2.25]}, "guest_off_its_site_Å": 0.0, "largest_move_of_a_host_atom_Å": 0.15, "the_cell's_moment_μB": 2, "moment_on_the_guest_μB": 1.49, "highest_filled_orbital": {"eV": -0.09, "percent_on_the_guest": 28}, "lowest_empty_orbital": {"eV": 4.7, "percent_on_the_guest": 68}}, "0": {"nearest_atoms_Å": {"Mg": [2.14, 2.14, 2.14, 2.14, 2.15, 2.15]}, "guest_off_its_site_Å": 0.0, "largest_move_of_a_host_atom_Å": 0.06, "the_cell's_moment_μB": 1, "moment_on_the_guest_μB": 0.73, "highest_filled_orbital": {"eV": 0.82, "percent_on_the_guest": 59}, "lowest_empty_orbital": {"eV": 5.75, "percent_on_the_guest": 64}}, "-1": {"no_atom_moved_in_this_functional": true, "nearest_atoms_Å": {"Mg": [2.06, 2.06, 2.05, 2.06, 2.06, 2.06]}, "guest_off_its_site_Å": 0.0, "largest_move_of_a_host_atom_Å": 0.05, "the_cell's_moment_μB": 0, "highest_filled_orbital": {"eV": 1.8, "percent_on_the_guest": 63}, "lowest_empty_orbital": {"eV": 9.41, "percent_on_the_guest": 1}}}}}, "structure": {"host": {"relaxed_in": "r²SCAN", "relaxed_by": "our DFT code", "cell": {"a": 4.204}, "sites": [["Mg", "4a", 0, 0, 0], ["O", "4b", 0.5, 0.5, 0.5]], "starting_structure": "a measured one from the Crystallography Open Database"}, "defect_in_r²SCAN": {"supercell_vectors_Å": [[-6.306, 4.204, 6.306], [-6.306, -6.306, 4.204], [6.306, 4.204, 6.306]], "the_16_nearest_atoms_from_the_guest_by_charge_Å": {"+2": [["Mg", 0.0, 0.01, -2.23], ["Mg", 0.0, -0.01, 2.23], ["Mg", -2.24, 0.0, 0.0], ["Mg", 2.24, 0.0, 0.0], ["Mg", 0.0, 2.24, -0.01], ["Mg", 0.0, -2.24, 0.01], ["O", 0.0, 2.07, 2.07], ["O", 0.0, -2.07, -2.07], ["O", 2.08, 2.08, 0.0], ["O", -2.08, -2.08, 0.0], ["O", 2.08, -2.08, 0.0], ["O", 0.0, 2.09, -2.08], ["O", 0.0, -2.08, 2.08], ["O", -2.08, 2.08, 0.0], ["O", -2.08, 0.0, 2.08], ["O", -2.09, 0.0, -2.08]], "+1": [["Mg", 0.02, 2.19, 0.04], ["Mg", -0.02, -2.19, -0.04], ["Mg", 0.02, 0.04, 2.21], ["Mg", -0.02, -0.04, -2.21], ["Mg", -2.23, -0.02, -0.02], ["Mg", 2.23, 0.02, 0.02], ["O", 0.0, -2.06, 2.07], ["O", 0.0, 2.07, -2.07], ["O", -2.07, 0.0, 2.07], ["O", 2.07, 0.0, -2.07], ["O", 2.08, -2.07, 0.0], ["O", -2.08, 2.07, 0.0], ["O", 2.1, 0.01, 2.09], ["O", -2.1, -0.01, -2.09], ["O", 2.11, 2.1, 0.01], ["O", -2.11, -2.1, 0.0]], "0": [["Mg", -0.02, 2.12, 0.02], ["Mg", 0.02, -2.12, -0.03], ["Mg", 2.12, -0.02, 0.03], ["Mg", -2.12, 0.02, -0.03], ["Mg", 0.03, 0.03, 2.13], ["Mg", -0.03, -0.03, -2.13], ["O", -2.09, 0.0, 2.09], ["O", 2.09, -0.01, -2.09], ["O", 0.0, -2.09, 2.09], ["O", 0.0, 2.09, -2.1], ["O", 2.1, 2.1, 0.0], ["O", -2.1, -2.1, 0.0], ["O", 0.0, 2.13, 2.13], ["O", -2.13, 2.13, 0.0], ["O", 2.13, 0.0, 2.13], ["O", 2.13, -2.13, 0.0]], "-1": [["Mg", -2.06, 0.0, 0.0], ["Mg", 0.0, -2.06, 0.0], ["Mg", 2.05, 0.0, 0.0], ["Mg", 0.0, 0.0, 2.06], ["Mg", 0.0, 0.0, -2.06], ["Mg", 0.0, 2.06, 0.0], ["O", -2.13, 0.0, -2.13], ["O", -2.13, 2.13, 0.0], ["O", -2.13, 0.0, 2.14], ["O", 2.14, 2.13, 0.0], ["O", 2.13, -2.13, 0.0], ["O", 0.0, -2.14, -2.13], ["O", -2.13, -2.14, 0.0], ["O", 2.13, 0.0, -2.13], ["O", 0.0, 2.13, -2.14], ["O", 0.0, 2.14, 2.13]]}}}, "notes": {"on all the methods": ["Charges from +4 to −1 were calculated, in a supercell of 78 atoms whose images lie 9.9 Å apart. There, at one mean-value k-point, away from Γ, VASP relaxed 53 defect structures with PBEsol, and then, with r²SCAN, the best at each charge that the defect held. A relaxation stops, often at its first step in the second functional, once it is predicted to gain under 4 meV more in the first or 8 meV in the second (16 after its first step), and that gain is counted. One that runs out of steps may have up to 50 meV left. The size correction (after Kumagai and Oba) uses a static permittivity of 9.8. Of the structures in PBEsol, 28 began from random distortions, at charges of +3, +2, +1, 0 and −1, and eleven of these came to no usable end. Where PBEsol left other forms near the best there, the lowest few were relaxed in r²SCAN too. Last, two in PBEsol began from the best structure of a nearby charge. That stage, with its finds carried to nearby charges, lowered the first supercell's own state by 0.12 eV at +3. After all that, three more structures were supplied, since other runs of ours suggested a lower state or a further stable charge. At +4, +3 and +2 there were three from a separate search of ours for the same defect, in r²SCAN and HSE06, whose moves of the atoms were copied from a wider supercell. Each was relaxed in r²SCAN in the first supercell and, if it was sound there, in the larger one, which decides. At +4 it gave the only state that the defect holds by itself in r²SCAN. At +3 and +2 it gave no clearly lower state that is counted in r²SCAN. This study's search in PBEsol hadn't reached +4. No such find was supplied at other charges, whose changes in the larger supercell stay as they were.", "Only the nearest neighbours are listed, so longer bonds may be left out.", "Every value leaves out spin–orbit coupling, which in r²SCAN hardly changes the host's gap.", "The host was relaxed with its symmetry kept. On a coarser k-mesh that both codes took, VASP's gap with the supercell's PAW files differs from our DFT code's in HSE06 by −0.033 eV (−0.5%), and in DD-RSH-CAM by −0.105 eV (−1.2%). The conduction-band bottom is set by our DFT code's gap, so depths below it from VASP's cells would change by as much against VASP's own.", "DD-RSH-CAM's share of exact exchange comes from the electronic permittivity in r²SCAN, and wasn't made self-consistent. Fitted to the screening in the random-phase approximation on r²SCAN's bands, its inverse range is 1.47 Å⁻¹.", "The search can still miss a lower structure. In 91 settled defects of a random sample, twelve further random starting structures at each charge that they held lowered the least energy at some Fermi level by over 0.1 eV in 11, in r²SCAN's first supercell. The median of those falls was 0.4 eV (17% of the gap), and the largest 1.9 eV. Counting unstable charges too, 27 of 424 states fell by over 0.1 eV. This record's values include no such further random structures.", "At a charge of +3, the stage with random starts replaced the search's earlier state, for a gain of under 0.5 eV. That earlier state didn't go on to any larger supercell or hybrid, where it could be the lower. ", "To scale any error here, 0.1 eV is 1.5% of this crystal's gap in HSE06. The tests and other runs of ours that the methods' notes cite mostly used earlier builds of the programs."], "on r²SCAN": ["Aligned by the mean electrostatic potential, HSE06's valence-band top lies 0.84 eV below r²SCAN's, and its conduction-band bottom 0.04 eV above r²SCAN's, whose gap is 5.66 eV with the supercell's settings. Unless it is said below, a deep level stays put while those edges move, so its depth changes by that edge's shift.", "With r²SCAN, VASP also relaxed the states that are stable or nearly so in a larger supercell, of 160 atoms whose images lie 12.6 Å apart, and corrected them likewise. That changed their energies by +0.07 eV at +4, +0.06 eV at +2, +0.02 eV at +1, 0.00 eV at 0 and +0.01 eV at −1. The results include those changes, while the structures and the relaxation that follows a capture are the first cell's. Any other charge takes the change of the nearest one that was repeated. Counting from the valence-band top, the first cell alone gave (+2/+1) at 0.41 eV; (+1/0) at 1.26 eV; (0/−1) at 2.62 eV.", "At a charge of −1, it has 6 Mg at 2.06 Å, where O had 6 Mg at 2.10 Å. At a charge of 0, with one unpaired electron and 72% of the atoms' spin on one N, it has 6 Mg at 2.13 Å, where O had 6 Mg at 2.10 Å. At a charge of +1, with two unpaired electrons and 67% of the atoms' spin on one N, it has 6 Mg at 2.20 to 2.23 Å, where O had 6 Mg at 2.10 Å. At a charge of +2, with three unpaired electrons and 50% of the atoms' spin on one N, it has 6 Mg at 2.24 Å, where O had 6 Mg at 2.10 Å.", "Of that relaxation, 0.49 eV is the correction for the cell's size, mostly for the ions' polarisation beyond it. The motion and its forces are only those within the cell. By the forces that set off that motion, the phonons' mean energy is 72 meV, and so the Huang–Rhys factor is 16. That makes the band 0.68 eV wide at half its height in the cold, and 0.72 eV at 300 K. The two states' parabolas cross 1.6 eV up, which is the classical barrier to capture without light. Any error in HSE06's gap passes into these energies. Stiff modes rule the phonons' mean energy, so the Huang–Rhys factor is a lower bound. In our tests of an earlier version of this method in GaN, emission peaks were 0.15 to 0.9 eV too low, or 4 to 26% of its gap.", "N₂ and O₂ are taken as no richer than at 1000 K and 1 bar, and all else is at 0 K. With the Fermi level less than 1.92 eV below the conduction-band bottom its energy is below zero, so it would form until it had pushed the Fermi level back.", "At a charge of +4 and +3, where it isn't stable, the last carriers may be the band's own, which only so small a cell holds near the defect. The size correction reaches 3.3 eV in the first supercell, so the energy at a charge of +4 and +3 is less sure. The level (+2/+1) lies inside r²SCAN's own valence band, and would leave the gap if it moved with that edge to HSE06's. By this method, the last hole at a charge of +2 is bound hardly more deeply, if at all, than one that traps itself in the perfect crystal, which gains 0.33 eV with its self-interaction avoided. So it may belong or pass to the host, and that charge may not be stable. HSE06 often makes so wide a gap too narrow, by a few tenths of an eV or, in the widest, by over 2 eV, so levels may lie further from one edge or both than is given, and one just inside the true gap may be missed. The edges' error also passes into the formation energies of charged states, and of those with a shallow or localised carrier.", "The search was cut short on the side of more positive charges, so one that isn't counted may be stable near the valence band.", "The chemical potentials rest on energies at 0 K in r²SCAN, by our DFT code, of the elements, the host and any competing phases, each relaxed within its symmetry and searched for lower magnetic states in small cells. Those phases were picked from lists of known and predicted crystals by earlier calculations and learned potentials' estimates, so one may have been missed. Unmeasured cells that seem to be only the host with a little of the guest weren't counted."], "on HSE06": ["Our DFT code then relaxed the perfect cell and eight of the defect's structures in HSE06, on the same lattice. The perfect cell's atoms hardly moved. The valence-band top is the perfect cell's highest level, moved by HSE06's step from its k-point to the true top, and the gap of 6.5 eV is HSE06's by our DFT code.", "At each structure's end our DFT code searched for a lower electronic state, with the net spin free. The atoms were held in that search, so it can miss a state that is lower only once they have moved. For the states that count it found none more than 0.03 eV lower.", "Last, this hybrid relaxed the defect straight from each supplied structure. At +4, +3 and +2 that gave the state that counts, whose gain on relaxing is from there.", "With r²SCAN, VASP also relaxed the states that are stable or nearly so in a larger supercell, of 160 atoms whose images lie 12.6 Å apart, and corrected them likewise. That changed their energies by +0.07 eV at +4, +0.06 eV at +2, +0.02 eV at +1, 0.00 eV at 0 and +0.01 eV at −1. HSE06 wasn't run in that cell, and its energies at those charges are given the same changes. Any other charge takes the change of the nearest one that was repeated. But the hybrid's state takes −0.01 eV at +3 and 0.00 eV at +2 instead, which is r²SCAN's change for another of its structures or spins.", "As the Fermi level rises through the gap, the defect's charge goes from +4 to +3, then +1, then 0, then −1. (+4/+3) lies 0.24 eV above the valence-band top and 6.30 eV below the conduction-band bottom. (+3/+1) lies 0.31 eV above the valence-band top and 6.23 eV below the conduction-band bottom. It takes more than one electron at once (negative U), and there the charge +2 lies 0.18 eV higher. (+1/0) lies 1.06 eV above the valence-band top and 5.48 eV below the conduction-band bottom. (0/−1) lies 2.44 eV above the valence-band top and 4.10 eV below the conduction-band bottom.", "Counting from the valence-band top, the study from r²SCAN's energies, in the same gap, has (+2/+1) at 0.37 eV; (+1/0) at 1.25 eV; (0/−1) at 2.63 eV.", "At a charge of −1, it has 6 Mg at 2.06 Å, where O had 6 Mg at 2.10 Å. At a charge of 0, with one unpaired electron and 69% of the atoms' spin on one N, it has 6 Mg at 2.14 Å, where O had 6 Mg at 2.10 Å. At a charge of +1, with two unpaired electrons and 68% of the atoms' spin on one N, it has 6 Mg at 2.20 to 2.23 Å, where O had 6 Mg at 2.10 Å. At a charge of +3, it has 2 O at 1.49 Å and 3 Mg at 1.88 to 2.17 Å, where O had 6 Mg at 2.10 Å (of which 3 Mg are now 3.14 to 3.54 Å away), and lies 1.4 Å off the site. At a charge of +4, with one unpaired electron and 49% of the atoms' spin on one N, it has 2 O at 1.36 Å and 3 Mg at 1.96 to 2.27 Å, where O had 6 Mg at 2.10 Å (of which 3 Mg are now 3.32 to 3.70 Å away), and lies 1.6 Å off the site.", "The defect's own relaxation in HSE06 gained 0.23 eV at +4, 0.17 eV at +3, 0.08 eV at +2, 0.01 eV at +1, 0.01 eV at 0 and 0.00 eV at −1.", "At a charge of 0 the defect can capture an electron from the conduction-band bottom, which frees 4.10 eV. The atoms then move, by 1.3 amu^½ Å in mass-weighted distance, and give 1.29 eV to phonons, so the emission peaks at 2.81 eV. Of that relaxation, 0.51 eV is the correction for the cell's size, mostly for the ions' polarisation beyond it. The motion and its forces are only those within the cell. By the forces that set off that motion, the phonons' mean energy is 71 meV, and so the Huang–Rhys factor is 18. That makes the band 0.71 eV wide at half its height in the cold, and 0.76 eV at 300 K. The two states' parabolas cross 1.5 eV up, which is the classical barrier to capture without light. Any error in HSE06's gap passes into these energies. Stiff modes rule the phonons' mean energy, so the Huang–Rhys factor is a lower bound. This hybrid's light, as it's calculated here, wasn't checked against measurement.", "That near the valence-band top, and at so high a charge, (+4/+3) may not lie in the gap at all, given the error of the correction for the cell's size. The study stops at a charge of +4, though the defect may have more electrons to lose. So a level may be missing where the Fermi level is low.", "In the study in r²SCAN, the last hole at a charge of +4 and +3 is bound hardly more deeply, if at all, than one that traps itself in the perfect crystal, which gains 0.33 eV with its self-interaction avoided. So it may belong or pass to the host, and those charges may not be stable. HSE06 often makes so wide a gap too narrow, by a few tenths of an eV or, in the widest, by over 2 eV, so levels may lie further from one edge or both than is given, and one just inside the true gap may be missed."], "on DD-RSH-CAM": ["Our DFT code then relaxed the perfect cell and eight of the defect's structures in DD-RSH-CAM, on the same lattice. The perfect cell's atoms hardly moved. The valence-band top is the perfect cell's highest level, moved by DD-RSH-CAM's step from its k-point to the true top, and the gap of 8.5 eV is DD-RSH-CAM's by our DFT code. DD-RSH-CAM's share of exact exchange falls from 100% at short range to 33% at long range, which is the inverse of the crystal's electronic permittivity, and is half way between at 0.3 Å.", "At each structure's end our DFT code searched for a lower electronic state, with the net spin free. The atoms were held in that search, so it can miss a state that is lower only once they have moved. For the states that count it found none more than 0.03 eV lower.", "Last, this hybrid relaxed the defect straight from each supplied structure. At +4, +3 and +2 that gave the state that counts, whose gain on relaxing is from there.", "With r²SCAN, VASP also relaxed the states that are stable or nearly so in a larger supercell, of 160 atoms whose images lie 12.6 Å apart, and corrected them likewise. That changed their energies by +0.07 eV at +4, +0.06 eV at +2, +0.02 eV at +1, 0.00 eV at 0 and +0.01 eV at −1. DD-RSH-CAM wasn't run in that cell, and its energies at those charges are given the same changes. Any other charge takes the change of the nearest one that was repeated. But the hybrid's state takes −0.01 eV at +3 and 0.00 eV at +2 instead, which is r²SCAN's change for another of its structures or spins.", "As the Fermi level rises through the gap, the defect's charge goes from +4 to +1, then 0, then −1. (+4/+1) lies 1.73 eV above the valence-band top and 6.80 eV below the conduction-band bottom. It takes more than one electron at once (negative U), and there the charge +3 lies 0.04 eV higher and +2 lies 0.16 eV higher. (+1/0) lies 2.50 eV above the valence-band top and 6.03 eV below the conduction-band bottom. (0/−1) lies 3.94 eV above the valence-band top and 4.59 eV below the conduction-band bottom.", "Counting from the valence-band top, the study from r²SCAN's energies, in HSE06's gap of 6.5 eV, has (+2/+1) at 0.37 eV; (+1/0) at 1.25 eV; (0/−1) at 2.63 eV.", "At a charge of −1, it has 6 Mg at 2.06 Å, where O had 6 Mg at 2.10 Å. At a charge of 0, with one unpaired electron and 72% of the atoms' spin on one N, it has 6 Mg at 2.14 Å, where O had 6 Mg at 2.10 Å. At a charge of +1, with two unpaired electrons and 74% of the atoms' spin on one N, it has 6 Mg at 2.22 to 2.25 Å, where O had 6 Mg at 2.10 Å. At a charge of +4, with one unpaired electron and 53% of the atoms' spin on one N, it has 2 O at 1.33 Å and 3 Mg at 1.96 to 2.29 Å, where O had 6 Mg at 2.10 Å (of which 3 Mg are now 3.33 to 3.72 Å away), and lies 1.6 Å off the site.", "The defect's own relaxation in DD-RSH-CAM gained 0.22 eV at +4, 0.17 eV at +3, 0.09 eV at +2, 0.04 eV at +1, 0.02 eV at 0 and 0.00 eV at −1.", "At a charge of 0 the defect can capture an electron from the conduction-band bottom, which frees 4.59 eV. The atoms then move, by 1.3 amu^½ Å in mass-weighted distance, and give 1.40 eV to phonons, so the emission peaks at 3.19 eV. Of that relaxation, 0.52 eV is the correction for the cell's size, mostly for the ions' polarisation beyond it. The motion and its forces are only those within the cell. By the forces that set off that motion, the phonons' mean energy is 72 meV, and so the Huang–Rhys factor is 19. That makes the band 0.75 eV wide at half its height in the cold, and 0.80 eV at 300 K. The two states' parabolas cross 1.8 eV up, which is the classical barrier to capture without light. Any error in DD-RSH-CAM's gap passes into these energies. Stiff modes rule the phonons' mean energy, so the Huang–Rhys factor is a lower bound. This hybrid's light, as it's calculated here, wasn't checked against measurement.", "The study stops at a charge of +4, though the defect may have more electrons to lose. So a level may be missing where the Fermi level is low.", "In the study in r²SCAN, the last hole at a charge of +4 is bound hardly more deeply, if at all, than one that traps itself in the perfect crystal, which gains 0.33 eV with its self-interaction avoided. So it may belong or pass to the host, and that charge may not be stable. In our tests on oxides of Zn, Cd or main-group metals, DD-RSH-CAM's gap was usually wider than the measured one, in nine of them by 0.7 eV on average. So this gap may be too wide, and levels may lie nearer one edge or both than is given."]}, "run_times": ["HSE06 single point, with a search for lower states, in our DFT code, 2 runs (78 atoms): 170 to 897 s each on 8 vCPUs (AMD EPYC, Intel Xeon).", "HSE06 relaxation, with a search for lower states, in our DFT code, 9 runs (78 atoms): 84 to 3,005 s each on 8 vCPUs (AMD EPYC, Intel Xeon).", "HSE06 band edges of the host in our DFT code (2 atoms): 5 s on 16 vCPUs (AMD EPYC).", "DD-RSH-CAM single point, with a search for lower states, in our DFT code, 2 runs (78 atoms): 275 to 1,185 s each on 8 vCPUs (AMD EPYC, Intel Xeon).", "DD-RSH-CAM relaxation, with a search for lower states, in our DFT code, 9 runs (78 atoms): 141 to 1,929 s each on 8 vCPUs (AMD EPYC, Intel Xeon).", "DD-RSH-CAM band edges of the host in our DFT code (2 atoms): 6 s on 16 vCPUs (AMD EPYC).", "HSE06 single point of a reference in our DFT code, 2 runs (2 atoms): 6 to 10 s each on 8 vCPUs (AMD EPYC).", "r²SCAN single point, with a search for lower states, in our DFT code, 5 runs (78 atoms): 38 to 192 s each on 8 vCPUs (AMD EPYC, Intel Xeon).", "r²SCAN single point of a reference in our DFT code, 2 runs (2 atoms): 3 to 9 s each on 8 vCPUs (AMD EPYC).", "G₀W₀ of the host in our DFT code (2 atoms): 4 s on 32 vCPUs (AMD EPYC).", "G₀W₀ of a doped supercell in our DFT code (78 atoms): 498 s on 16 vCPUs (Intel Xeon)."]}